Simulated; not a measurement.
{"formula": "Sb6O5F8", "space_group": "P1", "property": "electronic permittivity and Born charges", "method": {"name": "HSE06 perturbation theory, with the ions held, on the structure from r²SCAN+rVV10", "program": "dft", "known_error": "In our tests of HSE06 on 19 crystals without moments, the electronic permittivity was typically 2% from the measured one, and at worst 35% too low."}, "notes": ["The indices and the reflectance, at normal incidence, hold well below the gap and above the vibrations, and the polarisability is by Clausius and Mossotti's relation. A single permittivity is a mean over directions, and the single index and the reflectance follow from the mean electronic permittivity. The principal indices are listed lowest first, and the birefringence is their spread.", "Tensors have x along a and y in the plane of a and b, and a Born tensor is that of the atom at its site's listed position, with a row for each direction of the field. An element's sites are numbered in the structure's order.", "The structure's stability wasn't tested in HSE06.", "The values leave out spin–orbit coupling.", "The remaining notes are on the crystal's structure and ground state.", "The gap in r²SCAN+rVV10 is typically 20 to 30% too narrow, by our tests."], "caution": "Some of these results are doubtful; see the notes after them.", "values": {"electronic_permittivity": 3.24, "refractive_index": 1.8, "principal_refractive_indices": [1.732, 1.765, 1.898], "birefringence": 0.165, "reflectance_below_the_gap": 0.082, "electronic_polarisability_Å3_per_formula_unit": 32.8, "electronic_permittivity_tensor": [[3.6, -0.01, -0.05], [-0.01, 3.0, 0.01], [-0.05, 0.01, 3.12]], "born_charges_e": [{"site": "Sb1", "mean": 3.17, "tensor": [[3.61, 0.25, 0.06], [0.15, 2.53, 0.15], [0.02, 0.2, 3.36]]}, {"site": "Sb2", "mean": 3.76, "tensor": [[5.3, -0.08, -0.06], [-0.08, 2.59, -0.24], [-0.06, -0.37, 3.37]]}, {"site": "Sb3", "mean": 3.33, "tensor": [[3.84, 0.04, -0.03], [0.02, 2.92, -0.25], [-0.08, -0.11, 3.24]]}, {"site": "Sb4", "mean": 3.38, "tensor": [[4.76, -0.12, -0.22], [-0.02, 2.62, 0.48], [-0.02, 0.38, 2.77]]}, {"site": "Sb5", "mean": 4.12, "tensor": [[4.79, 0.1, 0.05], [0.04, 3.36, 0.25], [0.15, -0.15, 4.22]]}, {"site": "Sb6", "mean": 3.62, "tensor": [[3.84, -0.17, 0.09], [-0.05, 3.55, 0.15], [-0.09, 0.33, 3.46]]}, {"site": "O1", "mean": -2.5, "tensor": [[-4.25, -0.17, -0.07], [-0.06, -1.3, 0.27], [-0.07, 0.17, -1.97]]}, {"site": "O2", "mean": -2.02, "tensor": [[-2.28, -1.05, 0.66], [-0.54, -1.53, 0.61], [0.61, 1.01, -2.24]]}, {"site": "O3", "mean": -1.99, "tensor": [[-2.24, 1.1, 0.53], [0.82, -2.14, -0.74], [0.55, -1.04, -1.57]]}, {"site": "O4", "mean": -2.32, "tensor": [[-4.24, 0.02, 0], [0, -1.09, 0.41], [-0.01, 0.64, -1.63]]}, {"site": "O5", "mean": -2.01, "tensor": [[-2.42, 0.74, 0], [0.46, -1.63, -0.38], [0.32, -1.07, -1.99]]}, {"site": "F1", "mean": -1.1, "tensor": [[-0.68, 0.07, 0.02], [0.03, -1.68, -0.61], [-0.03, -0.25, -0.94]]}, {"site": "F2", "mean": -1.36, "tensor": [[-1.55, 0.2, -0.48], [0.49, -1.28, 0.57], [-0.44, 0.17, -1.26]]}, {"site": "F3", "mean": -1.58, "tensor": [[-3.37, -0.06, 0.09], [-0.01, -0.61, 0.14], [-0.02, 0.23, -0.77]]}, {"site": "F4", "mean": -1.28, "tensor": [[-0.97, 0.05, -0.01], [-0.01, -1.6, 0.74], [0.02, 0.79, -1.27]]}, {"site": "F5", "mean": -1.45, "tensor": [[-1.48, -0.51, -0.39], [-0.84, -1.66, -0.59], [-0.49, -0.66, -1.2]]}, {"site": "F6", "mean": -1.27, "tensor": [[-0.66, 0.04, -0.05], [0.07, -0.94, -0.94], [0.02, -0.61, -2.21]]}, {"site": "F7", "mean": -1.3, "tensor": [[-1.26, -0.4, -0.48], [-0.59, -1.24, -0.55], [-0.33, -0.31, -1.41]]}, {"site": "F8", "mean": -1.2, "tensor": [[-0.74, -0.05, 0.26], [0.1, -0.89, 0.54], [-0.05, 0.65, -1.97]]}]}, "structure": {"cell": {"a": 4.159, "b": 5.947, "c": 13.111, "alpha": 83.32, "beta": 86.01, "gamma": 87.27}, "sites": [["Sb", "1a", 0, 0, 0], ["Sb", "1a", 0.0395, 1.0532, 0.2966], ["Sb", "1a", 0.4581, 0.4065, 0.8203], ["Sb", "1a", 0.5528, 0.3713, 0.142], ["Sb", "1a", 0.5599, 0.5384, 0.4972], ["Sb", "1a", 0.9662, 0.9947, 0.6958], ["O", "1a", 0.0618, 0.2623, 0.1582], ["O", "1a", 0.1014, 0.2141, 0.8782], ["O", "1a", 0.5921, 0.195, 0.722], ["O", "1a", 0.5546, 0.0978, 0.2433], ["O", "1a", 0.6017, 0.1884, 0.0221], ["F", "1a", 0.0708, 0.7775, 0.2305], ["F", "1a", 0.1358, 0.5195, 0.719], ["F", "1a", 0.0448, 0.5969, 0.4645], ["F", "1a", 0.5324, 0.8489, 0.4355], ["F", "1a", 0.6546, 0.8001, 0.6428], ["F", "1a", 0.588, 0.4421, 0.3608], ["F", "1a", 0.745, 0.8418, 0.9067], ["F", "1a", 1.0288, 0.1523, 0.5576]], "relaxed_in": "r²SCAN+rVV10", "starting_structure": "a calculated one from the Alexandria database"}, "ground_state": {"method": "r²SCAN+rVV10", "program": "dft", "energy_above_hull_meV_per_atom": 56, "magnetic_order": "none"}, "notes_on_the_results": {"notes": ["Those differ slightly, which adds to the error of any difference between the runs, and can by itself fail a check.", "The field's k-mesh was a little too coarse. So HSE06's response is corrected by two thirds of the change that r²SCAN shows from that mesh to a converged one, since HSE06's electronic permittivity changed by about that share in our tests. Uncorrected, the mean electronic permittivity is 3.21.", "The remaining notes are on the crystal's structure and ground state.", "The crystal's relaxation moved far from the starting structure.", "Started from a learned potential's guess instead, DFT relaxes the crystal into another form, with space group P1 and 16.87 Å³ per atom, which is 11 meV per atom lower.", "Another structure of this formula, one from the Materials Project in space group P2_1/c, lies 21 meV per atom below the crystal."]}, "run_times": {"this_property": ["HSE06 single point (19 atoms, 8 k-points): 27 s on 16 vCPUs (Intel Xeon).", "HSE06 DFPT permittivity and Born charges with their ground state (19 atoms, 8 k-points): 12 min on 16 vCPUs (Intel Xeon).", "r²SCAN DFPT permittivity and Born charges with their ground state (19 atoms, 8 k-points): 69 s on 16 vCPUs (Intel Xeon).", "r²SCAN DFPT permittivity and Born charges with their ground state (19 atoms, 32 k-points, further k-points of its own for the field's response): 23 s on 16 vCPUs (AMD EPYC).", "Together these used 3.8 vCPU-hours."]}}